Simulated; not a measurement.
{"formula": "Mn2FeWO6", "space_group": "P1", "property": "a calculation that gave no result", "of": {"calculation": "spin-polarised G₀W₀", "settings": {"start": "r²SCAN"}}, "method": {"name": "spin-polarised G₀W₀, for the crystal as relaxed in r²SCAN+U (U = 1.7 eV on Mn, 2.5 eV on Fe and 3 eV on W)", "program": "VASP 6.6.1"}, "notes": ["The remaining notes are on the crystal's structure and ground state.", "In our tests on oxides, the gap in r²SCAN with a U missed measured ones by 0.5 eV on average, and was about as often too wide as too narrow.", "With spin–orbit coupling a gap in r²SCAN+U is usually too narrow, so it needn't be nearer the real one than the gap without.", "r²SCAN+U can choose the wrong magnetic order, or give one to a crystal that really has none.", "With a U, an order of the d orbitals can distort a crystal far more than it really does."], "caution": "The crystal's structure or ground state is in some doubt; see the notes after the results.", "structure": {"cell": {"a": 5.286, "b": 5.292, "c": 5.53, "alpha": 117.43, "beta": 91.47, "gamma": 119.3}, "sites": [["Mn", "1a", 0, 0, 0], ["Mn", "1a", 0.4925, 0.9879, 0.4834], ["Fe", "1a", 0.7721, 0.546, 0.3276], ["W", "1a", 0.2813, 0.5623, 0.8448], ["O", "1a", 0.0815, 0.7247, 0.1225], ["O", "1a", 0.1635, 0.7041, 0.6335], ["O", "1a", 0.399, 0.4705, 0.1296], ["O", "1a", 0.5326, 0.4598, 0.6458], ["O", "1a", 0.6447, 0.0334, 0.1155], ["O", "1a", 0.9291, 0.1088, 0.6478]], "relaxed_in": "r²SCAN+U (U = 1.7 eV on Mn, 2.5 eV on Fe and 3 eV on W)", "starting_structure": "a calculated one from the Materials Project"}, "ground_state": {"method": "r²SCAN+U", "program": "our DFT code", "energy_above_hull_meV_per_atom": 33, "magnetic_order": "antiferromagnetic"}, "notes_on_the_results": {"notes": ["In VASP the d electrons didn't stay in the orbitals that they fill in the ground state.", "The remaining notes are on the crystal's structure and ground state.", "The crystal's relaxation began in space group R3 with 10 atoms in the primitive cell, and didn't keep that symmetry.", "The lowest calculated mixture of competing phases rests on the fitted energy of Fe, with which that metal's compounds are usually off by 0.1 eV for each of its atoms, and seldom by over 0.3. Alloys and other metal-rich compounds of Fe are left out in r²SCAN+U, and one of them might lower the mixture."]}, "run_times": {"this_calculation": ["VASP, G₀W₀@r²SCAN quasiparticle energies with ground states in r²SCAN+U and r²SCAN, 2 runs (20 atoms, 608 bands, 100 eV screening cutoff, spin-polarised): 10 min (4 k-points) and 40 min (2×2×2 k-mesh) on 16 vCPUs (AMD EPYC)."]}}